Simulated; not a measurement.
{"formula": "BaLaAu10", "space_group": "Pmmm", "property": "Bader charges", "method": {"name": "r²SCAN, with Bader's analysis of the density", "program": "our DFT code", "known_error": "In our tests on over 100 crystals, our DFT code's and VASP's mean charges of an element differed by 0.01 e in the median, and by about 0.3 e at most, in perchlorates, where our DFT code's match a calculation with all the electrons."}, "notes": ["Sites are numbered by element in the order of the structure's list, and are given only where an element's atoms differ by 0.05 e or more.", "A Bader charge is not an oxidation state: in a salt it's usually smaller, and in an alloy it also counts how the atoms share the space.", "Our own script averages the atoms' charges, and gives any maximum of the density on a bond between two like atoms of a non-metal or metalloid to those atoms.", "Electrons between the atoms, as in an electride, count as an atom's unless the density has a maximum there.", "The values leave out spin–orbit coupling."], "values": {"mean_charges_e": {"Ba": 1.4, "La": 1.79, "Au": -0.32}, "charges_of_unlike_sites_e": {"Au1": -0.27, "Au2": -0.3, "Au3": -0.36, "Au4": -0.36, "Au5": -0.29}, "mean_basin_volumes_Å3": {"Ba": 25.2, "La": 22.5, "Au": 21.2}}, "structure": {"cell": {"a": 4.611, "b": 5.716, "c": 9.864}, "sites": [["Ba", "1a", 0, 0, 0], ["La", "1g", 0, 0.5, 0.5], ["Au", "1d", 0.5, 0, 0.5], ["Au", "1f", 0.5, 0.5, 0], ["Au", "2q", 0, 0, 0.3391], ["Au", "2r", 0, 0.5, 0.1746], ["Au", "4v", 0.5, 0.2543, 0.2569]], "relaxed_in": "r²SCAN", "starting_structure": "a calculated one from the Alexandria database"}, "ground_state": {"method": "r²SCAN", "program": "our DFT code", "energy_above_hull_meV_per_atom": 37, "magnetic_order": "none"}, "run_times": {"this_property": ["Our DFT code, r²SCAN single point with Bader charges (12 atoms, 336 k-points): 55 s on 4 vCPUs (AMD EPYC)."]}}